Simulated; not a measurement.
{"formula": "MgIn2Te4", "space_group": "I-4", "property": "infrared spectrum", "method": {"name": "r²SCAN+rVV10, from the harmonic vibrations at Γ and the Born charges, with the response to a field in r²SCAN", "program": "dft", "known_error": "In our tests of r²SCAN on 200 measured infrared and Raman lines of 41 crystals, half of the frequencies were within 1.6% and nine in ten within 7%, soft ones worst, but no intensity was compared with a measurement."}, "notes": ["By symmetry, the optical modes are 3A, seen in Raman spectra alone; and 5B + 5E, seen in both Raman and infrared spectra.", "Only a few kinds of bond are examined in naming a mode's motion, so it may also stretch others.", "The lines are at their harmonic, transverse frequencies. Stability away from Γ wasn't calculated. Intensities are areas, averaged over directions and for a mole of the formula as it's written. A relative one has the largest as 100, and is null where symmetry forbids the line. Brackets give the direction of the field that is absorbed. Only the main shares of the kinetic energy are given.", "The values leave out spin–orbit coupling.", "The remaining notes are on the crystal's structure and ground state.", "The gap in r²SCAN+rVV10 is typically 20 to 30% too narrow, by our tests.", "With spin–orbit coupling a gap in r²SCAN+rVV10 is usually too narrow, so it needn't be nearer the real one than the gap without."], "values": {"infrared_active_lines": 10, "strongest_line_cm-1": 236, "its_intensity_km_per_mol": 425, "total_intensity_km_per_mol": 1208, "highest_polar_longitudinal_frequency_cm-1": 272, "lines": [{"frequency_cm-1": 50, "symmetry": "E (⊥ c)", "relative_intensity": 0, "raman_active": true, "kinetic_energy": "Te 64%, In 33%"}, {"frequency_cm-1": 65, "symmetry": "B (∥ c)", "relative_intensity": 3, "raman_active": true, "kinetic_energy": "Te 65%, In 26%"}, {"frequency_cm-1": 65, "symmetry": "E (⊥ c)", "relative_intensity": 2, "raman_active": true, "kinetic_energy": "Te 72%, In 23%"}, {"frequency_cm-1": 75, "symmetry": "B (∥ c)", "relative_intensity": 4, "raman_active": true, "kinetic_energy": "Te 59%, In 41%"}, {"frequency_cm-1": 95, "symmetry": "A", "relative_intensity": null, "raman_active": true, "kinetic_energy": "Te 100%"}, {"frequency_cm-1": 123, "symmetry": "A", "relative_intensity": null, "raman_active": true, "kinetic_energy": "Te 100%"}, {"frequency_cm-1": 133, "symmetry": "A", "relative_intensity": null, "raman_active": true, "kinetic_energy": "Te 100%", "motion": "stretches In–Te"}, {"frequency_cm-1": 151, "symmetry": "B (∥ c)", "relative_intensity": 31, "raman_active": true, "kinetic_energy": "Te 55%, In 45%", "motion": "stretches In–Te"}, {"frequency_cm-1": 162, "symmetry": "E (⊥ c)", "relative_intensity": 62, "raman_active": true, "kinetic_energy": "In 53%, Te 47%", "motion": "stretches In–Te"}, {"frequency_cm-1": 169, "symmetry": "E (⊥ c)", "relative_intensity": 27, "raman_active": true, "kinetic_energy": "In 61%, Te 39%", "motion": "stretches In–Te"}, {"frequency_cm-1": 175, "symmetry": "B (∥ c)", "relative_intensity": 15, "raman_active": true, "kinetic_energy": "In 56%, Te 44%", "motion": "stretches In–Te"}, {"frequency_cm-1": 236, "symmetry": "E (⊥ c)", "relative_intensity": 100, "raman_active": true, "kinetic_energy": "Mg 89%", "motion": "stretches Mg–Te"}, {"frequency_cm-1": 262, "symmetry": "B (∥ c)", "relative_intensity": 41, "raman_active": true, "kinetic_energy": "Mg 87%", "motion": "stretches Mg–Te"}]}, "structure": {"cell": {"a": 6.28, "c": 12.486}, "sites": [["Mg", "2a", 0, 0, 0], ["In", "2b", 0, 0, 0.5], ["In", "2c", 0, 0.5, 0.25], ["Te", "8g", 0.2273, 0.273, 0.6359]], "relaxed_in": "r²SCAN+rVV10", "starting_structure": "a calculated one from the Materials Project"}, "ground_state": {"method": "r²SCAN+rVV10", "program": "dft", "energy_above_hull_meV_per_atom": 0, "magnetic_order": "none"}, "notes_on_the_results": {"notes": ["The Born charges, as means over directions and each element's atoms, are 1.97 for Mg, 2.69 for In and −1.84 for Te. A line's dipole needn't follow from the mean Born charges, since their principal values run from −2.38 to −1.04 for Te."]}, "run_times": {"this_property": ["r²SCAN+rVV10 finite-difference Γ-point phonons with their ground state (7 atoms, 75 k-points): 4.1 min on 4 vCPUs (Intel Xeon).", "r²SCAN DFPT permittivity and Born charges with their ground state (7 atoms, 75 k-points, 7×7×7 k-mesh for the density and further k-points of its own for the field's response): 1.9 min on 4 vCPUs (AMD EPYC 9R45).", "Together these used 24 vCPU-minutes."]}}